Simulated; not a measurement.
{"fragment": "CH2CH2OH", "formula": "C2H5O", "covered_by": "cod*, 2 in the cell, or 1.3 a nm²", "abbreviations": {"cod": "1,5-cyclooctadiene, C8H12"}, "face": "Ru(0001)", "about": "Part of a network of reactions for the thermal atomic layer deposition of Ru on itself. The slab was cut from the crystal at rev-vdW-DF2's lattice (a = 2.711, c = 4.276 Å), and is 6.4 Å thick, with its lowest 50% of atoms held. In rev-vdW-DF2's tests of this slab with Cl, CO and an adatom, a finer k-mesh than the energies' moved an energy of adsorption by up to 0.01 eV (0.5%), a wider cell (where the site was the same) by 0.01 eV (0.6%), and more held layers by 0.07 eV (3.3%), where the percentages are of those energies' mean size.", "method": "Plane-wave PAW DFT in our DFT code. rev-vdW-DF2 made the structures and vibrations, from starts that learned potentials proposed, and r²SCAN+rVV10, optB88-vdW and RPBE are single points on those structures. optB88-vdW is close kin to rev-vdW-DF2, so their agreement shows little. RPBE has no dispersion, so it binds large fragments too weakly, to the slab and to each other. A star marks what is adsorbed. Energies are electronic, with no zero-point energy unless they say so. PET-MAD ran with D3 dispersion. The slab is Ru100, with its lowest 50 atoms held, in a cell of 1.59 nm² by 25 Å, with a dipole correction. Its k-mesh is 2×2 shifted for structures and 3×3 shifted for energies, which are extrapolated from a Gaussian smearing of 0.2 eV. Each energy had a search for lower electronic states. rev-vdW-DF2's also tested for a magnet, and the other methods have spin only where it found one. In a bond or a structure the slab's atoms are marked (s) and the layer's (l), and z is from the slab's highest atom under the layer alone. Atoms count as bonded within 1.22 times the sum of their covalent radii plus 0.1 Å, and hollows of different stacking aren't told apart. Wavenumbers are with the slab held still, so by the reduced mass the stretch of a bond to one of its atoms is too low, by up to about half where that atom is much the lighter. The layer is held still too, so the stretch of a heavy atom's bond to one of its light atoms can be several times too low. The layer's copies are spectators, and whatever the equation names is added to them. Every structure has that same count, which stay whole on the slab but are arranged anew, and its energy is taken against the layer alone, as its own search arranged it, which needn't be the lowest way. What is added can squeeze the spectators into the rest of a small cell, which can cost more than on a wide face at this coverage. Only a metal atom that is added, bare or in a complex, may bond to spectators, and not if one of its ligands is their like. Any other bond to one counts as another species, and so as another step. Whether such a layer would form, or last at a process's temperature, isn't tested here.", "the_layer_alone_in_rev-vdW-DF2": {"copies_by_their_bonds": {"C to 2 Ru (×4); H to 1 Ru (×4)": 1, "C to 1 Ru (×4); H to 1 Ru (×2)": 1}}, "known_errors": ["Against 9 binding energies of H, O and small molecules on Ru, Rh and Ir, derived from measurements, the mean absolute error was 0.33 eV (29% of the mean size) in rev-vdW-DF2, 0.49 (43%) in r²SCAN+rVV10, 0.33 (29%) in optB88-vdW and 0.29 (25%) in RPBE. In rev-vdW-DF2, all of them were too strong. RPBE's error is mostly that of NH₃ and two alkanes, which it binds too weakly or not at all. In rev-vdW-DF2, 7 differences between them of over 0.2 eV (0.61 on average) were 25% off, and 100% had the right sign. So rev-vdW-DF2 missed our pass mark (0.2 eV and 25%, with differences under 50% off and 85% right in sign). Trends between faces are barely tested. No measured case had a halogen, a precursor or a large ligand, or was on Mo or a compound.", "That check is of clean faces. Among spectators only two values were checked, water's binding among O on Ru and CO's barrier to burning among O on Rh (with 0.44 of a layer, against the measured 0.5), and the mean absolute error was 0.18 eV (20% of the mean size) in rev-vdW-DF2, 0.33 (37%) in r²SCAN+rVV10, 0.18 (21%) in optB88-vdW and 0.27 (30%) in RPBE. These are too few for a pass.", "A lower arrangement may exist. A fragment that is no step's reactant has seldom had such a start.", "Of 161 random states and tops on covered faces, a search twice as long from another seed found one lower by over 0.1 eV for 29 (18%), by 1.12 eV at most, and only a higher one for 25. It found one for 1 of the 2 that had none.", "In 14 random cases with no spin in the narrower cells, VASP's r²SCAN+rVV10 gave the saddles' heights over their two ends within 0.008 eV of this program's on average (1.0% of their mean size), and 0.04 eV at worst."], "search": "The learned potential PET-MAD relaxed 73 starts, and then 32 changes to the lowest. Some were set aside, as a spectator broke up (9 starts); it broke up (2 starts). Another learned potential relaxed the lowest again. DFT relaxed 4 of the proposed structures.", "reaction": "2 CH4(g) + H2O(g) → CH2CH2OH* + 2.5 H2(g)", "its_energy_eV": {"covered": {"rev-vdW-DF2": 1.43, "r²SCAN+rVV10": 1.45, "optB88-vdW": 1.42, "RPBE": 2.78, "range": "1.36 eV, 77% of their mean size (0.03 eV without RPBE)", "signs": "agree"}, "clean": {"rev-vdW-DF2": 1.19, "r²SCAN+rVV10": 1.17, "optB88-vdW": 1.22, "RPBE": 2.5}}, "rise_from_the_clean_face_eV": {"rev-vdW-DF2": 0.24, "r²SCAN+rVV10": 0.27, "optB88-vdW": 0.21, "RPBE": 0.28, "range": "0.07 eV, 28% of their mean size (0.06 eV without RPBE)", "signs": "agree"}, "in_rev-vdW-DF2": {"bonded": "C to 2 Ru; H to 1 Ru; O to 1 Ru", "bonded_on_the_clean_face": "C to 2 Ru; H to 1 Ru; O to 1 Ru", "bonds_to_the_slab_Å": {"C1–Ru(s)": [2.18, 2.43], "H3–Ru(s)": [1.97], "O7–Ru(s)": [2.26]}, "own_bonds_Å": {"C1–H2": 1.11, "C1–H3": 1.16, "C1–C4": 1.52, "C4–H5": 1.11, "C4–H6": 1.1, "C4–O7": 1.45, "O7–H8": 0.98}, "bader_charge_e": -0.33, "bader_charges_e": {"C1": -0.26, "H2": 0.0, "H3": -0.04, "C4": 0.46, "H5": -0.0, "H6": 0.02, "O7": -1.05, "H8": 0.54}, "work_function_eV": {"the_layer_alone": 3.68, "with_it": 3.42}, "wavenumbers_cm-1": "100 118 138 226 252 368 461 530 599 861 917 987 1045 1114 1212 1289 1316 1373 1425 2343 2878 2890 2975 3436", "to_the_nearest_spectators_Å": ["H2–H(l) 2.74", "H2–H(l) 2.75"], "structure_Å": "C1 0.00 0.00 1.44; H2 0.98 -0.14 1.93; H3 -0.41 -1.08 1.47; C4 -0.91 0.80 2.35; H5 -1.05 0.33 3.34; H6 -0.51 1.82 2.49; O7 -2.23 0.99 1.78; H8 -2.73 0.15 1.83; Ru(s) -0.80 -1.31 -0.45; Ru(s) 0.50 1.01 -0.44; Ru(s) -2.20 1.07 -0.48; H(l) 2.97 -1.69 2.99; H(l) 2.25 2.10 2.90"}, "notes": ["Some of the clean face's values are from a cell of another width."], "run_times": ["a search for a fragment's layers with the learned potential PET-MAD (260 atoms): 7,534 s on 16 vCPUs (AMD EPYC).", "anneals by molecular dynamics, and relaxations with a learned potential, and not DFT (140 atoms): 61 s on one shared H100.", "relaxations with a learned potential, and not DFT, 2 runs (140 to 148 atoms): 1 to 2 s each on one shared H100.", "rev-vdW-DF2 relaxation of a slab in our DFT code, 8 runs (140 to 148 atoms): 224 to 675 s each on 16 vCPUs (AMD EPYC, Intel Xeon).", "rev-vdW-DF2 single point on a slab in our DFT code, with a search for lower electronic states, 4 runs (140 to 148 atoms): 154 to 1,357 s each on 16 vCPUs (AMD EPYC, Intel Xeon).", "a search for a fragment's poses with the learned potential PET-MAD (108 atoms): 520 s on 16 vCPUs (Intel Xeon).", "a search for a fragment's poses among spectators with the learned potential PET-MAD (148 atoms): 771 s on 16 vCPUs (Intel Xeon).", "r²SCAN+rVV10 single point on a slab in our DFT code, with a search for lower electronic states, 2 runs (140 to 148 atoms): 619 to 696 s each on 16 vCPUs (AMD EPYC, Intel Xeon).", "optB88-vdW single point on a slab in our DFT code, with a search for lower electronic states, 2 runs (140 to 148 atoms): 165 to 213 s each on 16 vCPUs (AMD EPYC, Intel Xeon).", "RPBE single point on a slab in our DFT code, with a search for lower electronic states, 2 runs (140 to 148 atoms): 106 to 166 s each on 16 vCPUs (AMD EPYC, Intel Xeon).", "rev-vdW-DF2 force constants of an adsorbate by finite differences in our DFT code, 2 runs (148 atoms): 955 to 974 s each on 16 vCPUs (AMD EPYC)."]}